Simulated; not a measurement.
{"formula": "BaMgRhAl2", "space_group": "P4/mmm", "property": "orbital make-up of the electronic states", "method": {"name": "r²SCAN, with Löwdin's projections of the states", "program": "our DFT code", "known_error": "In our tests on 61 crystals, our DFT code and VASP agreed within 0.05 eV on a centre and 1 point on a share nine times in ten, but another choice of orbitals often changes a share by 10 to 60% of itself, and typically moves a centre by 0.1 eV, or by 0.3 for an early metal's d and 0.7 for a metal's p."}, "notes": ["Our DFT code projects the states on free atoms' orbitals, made orthogonal by Löwdin's method, and our own script averages over energy, so counts and shares are approximate.", "A shell's centre is the mean energy of the middle 80% of its filled states, over all its element's atoms, and its marks are the means around their 10% and 90% points. Its count includes its share of the bonds, so a formally empty shell has one too.", "Energies are from the Fermi level, and states are counted down to −12 eV, or −17 for Ba 5p and Al 3p. A shell may have gaps between its marks, so its centre is a mean and needn't be a level. Weight in a distant band can pull a mark far out, and the centre too.", "Densities of states are of both spins, and are converged to about 5%, except beside narrow peaks and in dips. Those at the Fermi level are averaged over about 0.1 eV, so beside a steep edge they take in its tail.", "The rest of the states lies in shells that aren't named, such as most elements' outer s, or in no orbital, as between the atoms. Most metals' empty p shells aren't projected on, so their neighbours' counts and shares take in part of that weight.", "The empty d shell of Ba is projected on for the shares, and not for the counts.", "The d shell of Ba is wide enough to take in part of the neighbours' states, so its weight at the Fermi level can be too high.", "These states are calculated without spin–orbit coupling, which would split Ba 5p."], "caution": "The crystal's structure or ground state is in some doubt; see the notes after the results.", "values": {"filled_shells": {"Ba 5p": {"electrons_per_atom": 5.9, "centre_eV": -13.94, "lower_mark_eV": -14.1, "upper_mark_eV": -13.4}, "Rh 4d": {"electrons_per_atom": 8.7, "centre_eV": -3.25, "lower_mark_eV": -4.3, "upper_mark_eV": -2.4}, "Al 3p": {"electrons_per_atom": 2.4, "centre_eV": -2.48, "lower_mark_eV": -5.9, "upper_mark_eV": -0.6}}, "states_at_the_fermi_level_per_eV_per_atom": 0.36, "mean_states_per_eV_per_atom_in_ranges_from_the_fermi_level": {"−1.5 to 0 eV": 0.38, "−0.3 to 0 eV": 0.33, "0 to 0.3 eV": 0.41, "0 to 1.5 eV": 0.4}, "shares_at_the_fermi_level_percent": {"Ba 5d": 47, "Al 3p": 27, "Rh 4d": 17, "the rest": 10}, "states_at_the_fermi_level_per_eV_per_atom_of_its_element": {"Ba 5d": 0.84, "Rh 4d": 0.3, "Al 3p": 0.24}}, "structure": {"cell": {"a": 4.827, "c": 5.061}, "sites": [["Ba", "1a", 0, 0, 0], ["Mg", "1c", 0.5, 0.5, 0], ["Rh", "1d", 0.5, 0.5, 0.5], ["Al", "2e", 0, 0.5, 0.5]], "relaxed_in": "r²SCAN", "starting_structure": "a calculated one from the Alexandria database"}, "ground_state": {"method": "r²SCAN", "program": "our DFT code", "energy_above_hull_meV_per_atom": 84, "magnetic_order": "ferromagnetic", "kind_of_order_is_decided_in_this_method": false}, "notes_on_the_results": {"notes": ["Within 1.5 eV of the Fermi level the density of states, per eV and atom and averaged over about 0.1 eV, is highest (0.49) at +1.30 eV. Within 1.5 eV of the Fermi level it is lowest (0.31) at +0.65 eV.", "The remaining notes are on the crystal's structure and ground state.", "DFT often gives a metal weak moments that the real one lacks, so this one's may not be real."]}, "run_times": {"this_property": ["Our DFT code, r²SCAN single point with density of states, 2 runs (5 atoms, 448 k-points, 2,548-point k-mesh for the density of states, spin-polarised): 26 to 35 s each on 16 vCPUs (Intel Xeon).", "Of these, the runs added for the analysis of the shells (methods run: r²SCAN) used 6.9 vCPU-minutes.", "Of these, the runs added for the analysis of the Fermi level (methods run: r²SCAN) used 9.3 vCPU-minutes.", "A calculation may also rest on runs that weren't added for it."]}}